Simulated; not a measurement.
{"formula": "MgAgSb", "space_group": "I-4c2", "property": "point defect", "of": {"defect": "Mg on Ag's site", "site": ["Ag", "4a", 0, 0, 0.25]}, "method": {"name": "HSE06 supercell at one k-point, with the atoms held where r²SCAN left them after a search in PBEsol, and corrected for its size", "program": "VASP 6.6.1, with our DFT code for the band gap and the permittivities, and pydefect 0.10.1 for the correction"}, "notes": ["Charges from +1 to −1 were calculated, in a supercell of 96 atoms whose images lie 13.0 Å apart. There, at one mean-value k-point, away from Γ, VASP relaxed twelve defect structures with PBEsol, and then, with r²SCAN, the best at each charge that the defect held. A relaxation stops, often at its first step in the second functional, once it is predicted to gain under 4 meV more in the first or 8 meV in the second, and that gain is counted. One that runs out of steps may have up to 50 meV left. The size correction (after Kumagai and Oba) uses a static permittivity of 31 to 32 by axis. Of three sites it is on the one that is lowest at a charge of +1, by 0.16 and 0.36 eV in PBEsol. Its other charges were started only there, and on another site its levels may differ.", "Only the nearest neighbours are listed, so longer bonds may be left out.", "A shallow level's depth isn't the hybrid's own, since the model takes its mass and permittivity from the study in r²SCAN."], "caution": "Some of these results are doubtful; see the notes after them.", "values": {"host_band_gap_eV": 0.3, "stable_charges": [1, 0], "further_charges_may_be_stable": true, "transition_levels": [{"charges": "+1/0", "above_valence_band_eV": 0.3, "below_conduction_band_eV": 0.0, "kind": "shallow donor"}]}, "structure": {"cell": {"a": 9.221, "c": 12.653}, "sites": [["Mg", "16i", 0.0276, 0.2809, 0.1133], ["Ag", "4a", 0, 0, 0.25], ["Ag", "4b", 0, 0, 0], ["Ag", "8e", 0.2801, 0.2801, 0.25], ["Sb", "16i", 0.0267, 0.2661, 0.3832]], "relaxed_in": "r²SCAN", "starting_structure": "a measured one from the Crystallography Open Database"}, "ground_state": {"method": "r²SCAN", "program": "our DFT code", "energy_above_hull_meV_per_atom": 23, "magnetic_order": "none"}, "notes_on_the_results": {"notes": ["VASP then ran HSE06 on two of the defect's structures and on the perfect cell, with the atoms held. Those are the states that were stable in r²SCAN or might become so, and the hybrid hasn't tested any other charge. The valence-band top is the perfect cell's highest level, moved by r²SCAN's step from its k-point to the true top, and the gap of 0.3 eV is HSE06's by our DFT code. These values leave out spin–orbit coupling, which hardly changes the ground state's gap.", "As the Fermi level rises through the gap, the defect's charge goes from +1 to 0. (+1/0) is shallow: no deeper state of its electron was found, and a hydrogen-like model with a calculated band mass of 0.27 free-electron masses binds it by under 0.01 eV. No negative state was found to be stable in the gap.", "Counting from the valence-band top, the study from r²SCAN's energies, in the same gap, has (+1/0) shallow, under 0.01 eV from the conduction-band bottom by a hydrogen-like model.", "At a charge of +1, it has 4 Ag at 2.85 to 3.20 Å, 4 Sb at 2.92 to 2.95 Å and 4 Mg at 3.24 to 3.31 Å, where Ag had 4 Ag at 2.87 to 3.16 Å, 4 Sb at 2.99 Å and 4 Mg at 3.12 Å.", "In HSE06 some of the charge is in a band at a charge of 0, so that state is left out.", "At a charge of −1 the extra electrons spread widely from each of the search's usual starting structures that settled in PBEsol, whose conduction band lies too low. So four distorted starting structures were relaxed again at a k-point where that band lies 0.37 eV higher. None gave a settled structure with those electrons localised in the gap. A DX centre isn't ruled out.", "These further numbers aren't settled. A state at a charge of 0 isn't counted, since some of the charge is in a band. If it is counted, then by HSE06's own states, at +1 and 0, (+1/0) lies 0.20 eV inside the conduction band. The energy of so spread an electron depends on the cell. At its one k-point, the perfect crystal's lowest empty level lies 0.37 eV above the conduction-band bottom, and the electron gains up to 0.06 eV by exchange with itself.", "Another form of this crystal is 3 meV per atom lower, so this one may be unstable to a distortion that this supercell can't hold.", "The remaining notes are on the crystal's structure and ground state.", "In r²SCAN, a gap as narrow as this crystal's is often half the real one, or less."], "on_the_method": {"known_error": "This sort of defect wasn't checked systematically, but donors' levels deeper than 0.1 eV were 0.3 eV from measured ones on average, and anion vacancies' 0.5 eV."}}, "run_times": {"this_property": ["Our DFT code, r²SCAN single point (24 atoms, 16 k-points): 24 s on 4 vCPUs (Intel Xeon).", "Our DFT code, HSE06 single point with band energies, 3 runs (24 atoms, 3×3×3 k-mesh): from 3.2 min (bands at 4 k-points) to 5.4 min (bands at 10 k-points) on 32 vCPUs (Intel Xeon), summing to 14 min.", "Our DFT code, r²SCAN single point with band energies (24 atoms, 75 k-points, bands at 4 k-points): 71 s on 4 vCPUs (Intel Xeon).", "Our DFT code, r²SCAN DFPT Γ-point phonons, permittivity and Born charges with their ground state (24 atoms, 75 k-points, 8×8×8 k-mesh for the density and further k-points of its own for the field's response): 21 min on 16 vCPUs (Intel Xeon).", "pydefect, finite-size charge corrections, 12 runs: 1 to 3 s each on 4 vCPUs (AMD EPYC), summing to 24 s.", "Its runs, timed or not, include those on the perfect crystal, and the semilocal search for the defect's structures."]}}